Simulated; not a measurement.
{"formula": "Sc4Pd5Pt", "space_group": "C2/m", "property": "orbital make-up of the electronic states", "method": {"name": "r²SCAN, with Löwdin's projections of the states", "program": "our DFT code", "known_error": "In our tests on 61 crystals, our DFT code and VASP agreed within 0.05 eV on a centre and 1 point on a share nine times in ten, but another choice of orbitals often changes a share by 10 to 60% of itself, and typically moves a centre by 0.1 eV, or by 0.3 for an early metal's d and 0.7 for a metal's p."}, "notes": ["Our DFT code projects the states on free atoms' orbitals, made orthogonal by Löwdin's method, and our own script averages over energy, so counts and shares are approximate.", "A shell's centre is the mean energy of the middle 80% of its filled states, over all its element's atoms, and its marks are the means around their 10% and 90% points. Its count includes its share of the bonds, so a formally empty shell has one too.", "Energies are from the Fermi level, and states are counted down to −12 eV, or −17 for Sc 3d. A shell may have gaps between its marks, so its centre is a mean and needn't be a level. Weight in a distant band can pull a mark far out, and the centre too.", "Densities of states are of both spins, and are converged to about 5%, except beside narrow peaks and in dips. Those at the Fermi level are averaged over about 0.1 eV, so beside a steep edge they take in its tail.", "The rest of the states lies in shells that aren't named, such as most elements' outer s, or in no orbital, as between the atoms. Most metals' empty p shells aren't projected on, so their neighbours' counts and shares take in part of that weight.", "The d shell of Sc is wide enough to take in part of the neighbours' states, so its weight in the filled states and at the Fermi level can be too high.", "These states are calculated without spin–orbit coupling, which would split Pt 5d."], "values": {"filled_shells": {"Sc 3d": {"electrons_per_atom": 1.7, "centre_eV": -2.82, "lower_mark_eV": -4.9, "upper_mark_eV": -0.3}, "Pd 4d": {"electrons_per_atom": 9.3, "centre_eV": -3.56, "lower_mark_eV": -4.8, "upper_mark_eV": -2.1}, "Pt 5d": {"electrons_per_atom": 9.0, "centre_eV": -3.81, "lower_mark_eV": -5.0, "upper_mark_eV": -2.1}}, "states_at_the_fermi_level_per_eV_per_atom": 0.51, "mean_states_per_eV_per_atom_in_ranges_from_the_fermi_level": {"−1.5 to 0 eV": 0.38, "−0.3 to 0 eV": 0.5, "0 to 0.3 eV": 0.6, "0 to 1.5 eV": 0.84}, "shares_at_the_fermi_level_percent": {"Sc 3d": 45, "Pd 4d": 18, "Pt 5d": 4, "the rest": 33}, "states_at_the_fermi_level_per_eV_per_atom_of_its_element": {"Sc 3d": 0.57, "Pd 4d": 0.18, "Pt 5d": 0.23}}, "structure": {"cell": {"a": 14.788, "b": 4.41, "c": 5.604, "beta": 111.67}, "sites": [["Sc", "4i", 0.1943, 0, 0.7787], ["Sc", "4i", 0.4148, 0, 0.6672], ["Pd", "2a", 0, 0, 0], ["Pd", "4i", 0.209, 0, 0.2979], ["Pd", "4i", 0.3879, 0, 0.1257], ["Pt", "2c", 0, 0, 0.5]], "relaxed_in": "r²SCAN", "starting_structure": "a calculated one from the Alexandria database"}, "ground_state": {"method": "r²SCAN", "program": "our DFT code", "energy_above_hull_meV_per_atom": 42, "magnetic_order": "none"}, "notes_on_the_results": {"notes": ["Within 1.5 eV of the Fermi level the density of states, per eV and atom and averaged over about 0.1 eV, is highest (1.29) at +1.15 eV. Within 1.5 eV of the Fermi level it is lowest (0.30) at −0.70 eV."]}, "run_times": {"this_property": ["Our DFT code, r²SCAN single point with density of states (10 atoms, 567 k-points, 3,328-point k-mesh for the density of states): 2.2 min on 16 vCPUs (Intel Xeon)."]}}